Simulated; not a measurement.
{"formula": "Y3ZrS6", "space_group": "R-3", "property": "orbital make-up of the electronic states", "method": {"name": "r²SCAN, with Löwdin's projections of the states", "program": "our DFT code", "known_error": "In our tests on 61 crystals, our DFT code and VASP agreed within 0.05 eV on a centre and 1 point on a share nine times in ten, but another choice of orbitals often changes a share by 10 to 60% of itself, and typically moves a centre by 0.1 eV, or by 0.3 for an early metal's d and 0.7 for a metal's p."}, "notes": ["Our DFT code projects the states on free atoms' orbitals, made orthogonal by Löwdin's method, and our own script averages over energy, so counts and shares are approximate.", "A shell's centre is the mean energy of the middle 80% of its filled states, over all its element's atoms, and its marks are the means around their 10% and 90% points. Its count includes its share of the bonds, so a formally empty shell has one too.", "Energies are from the Fermi level, and states are counted down to −17 eV. A shell may have gaps between its marks, so its centre is a mean and needn't be a level. Weight in a distant band can pull a mark far out, and the centre too.", "Densities of states are of both spins, and are converged to about 5%, except beside narrow peaks and in dips. Those at the Fermi level are averaged over about 0.1 eV, so beside a steep edge they take in its tail.", "The rest of the states lies in shells that aren't named, such as most elements' outer s, or in no orbital, as between the atoms. Most metals' empty p shells aren't projected on, so their neighbours' counts and shares take in part of that weight.", "The d shell of Y is wide enough to take in part of the neighbours' states, so its weight in the filled states and at the Fermi level can be too high.", "The remaining notes are on the crystal's structure and ground state.", "r²SCAN can give a metal moments that are too large, or that the real one lacks, and can choose the wrong order."], "caution": "The crystal's structure or ground state is in some doubt; see the notes after the results.", "structure": {"cell": {"a": 11.348, "c": 13.315}, "sites": [["Y", "18f", 0.052, 0.272, 0.1975], ["Zr", "3a", 0, 0, 0], ["Zr", "3b", 0, 0, 0.5], ["S", "18f", 0.0214, 0.2057, 0.3959], ["S", "18f", 0.0316, 0.1935, 0.8819]], "relaxed_in": "r²SCAN", "starting_structure": "a calculated one from the Alexandria database"}, "values": {"filled_shells": {"Y 4d": {"electrons_per_atom": 1.7, "centre_eV": null, "lower_mark_eV": null, "upper_mark_eV": -3.0}, "Zr 4d": {"electrons_per_atom": 2.7, "centre_eV": null, "lower_mark_eV": null, "upper_mark_eV": -0.2}, "S 3p": {"electrons_per_atom": 4.8, "centre_eV": -4.44, "lower_mark_eV": -5.8, "upper_mark_eV": -3.2}}, "states_at_the_fermi_level_per_eV_per_atom": 0.093, "mean_states_per_eV_per_atom_in_ranges_from_the_fermi_level": {"−1.5 to 0 eV": 0.067, "−0.3 to 0 eV": 0.3, "0 to 0.3 eV": 0.32, "0 to 1.5 eV": 0.63}, "shares_at_the_fermi_level_percent": {"Zr 4d": 58, "Y 4d": 24, "S 3p": 12, "the rest": 7}, "states_at_the_fermi_level_per_eV_per_atom_of_its_element": {"Y 4d": 0.074, "Zr 4d": 0.54, "S 3p": 0.018}}, "ground_state": {"method": "r²SCAN", "program": "our DFT code", "energy_above_hull_meV_per_atom": 91, "magnetic_order": "ferromagnetic", "kind_of_order_is_decided_in_this_method": false}, "notes_on_the_results": {"notes": ["Part of Y 4d lies far down, among the s bands, which pull its lower mark down to −13.7 eV, and can pull its centre too, which comes out at −5.58 eV, so neither is given as a value.", "Part of Zr 4d lies far down, among the s bands, which pull its lower mark down to −10.5 eV, and can pull its centre too, which comes out at −4.30 eV, so neither is given as a value.", "Within 1.5 eV of the Fermi level the density of states, per eV and atom and averaged over about 0.1 eV, is highest (1.11) at the upper end of that range. Unaveraged, it is under 0.002, as in a gap or a very light band, from about −2.68 to −0.43 eV.", "The remaining notes are on the crystal's structure and ground state.", "The magnetic order is undecided, since the lowest states are too close to rank with confidence.", "A distortion to a lower symmetry strains the crystal by up to 0.2% and shifts atoms by up to 0.05 Å, which is averaged out in the structure that is given.", "The ground state's bands, in r²SCAN, touch or overlap only slightly, and that functional can close a real gap."]}, "run_times": {"this_property": ["Our DFT code, r²SCAN single point with density of states (20 atoms, 5×5×5 k-mesh, 9×9×9 k-mesh for the density of states, spin-polarised): 5.3 min on 16 vCPUs (AMD EPYC)."]}}